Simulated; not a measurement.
{"formula": "C10H18O4Pb", "space_group": "P-1", "property": "refractive index and optical absorption", "method": {"name": "r²SCAN+rVV10 by independent particles, moved to HSE06's gap, without excitons, local fields, phonons or spin–orbit coupling", "program": "dft", "known_error": "In our tests on 54 crystals with direct gaps over 1.2 eV, it missed the refractive index measured below the gap by 3% on average, while Abbe numbers were about a quarter too high, and absorption near the edge was often only half the measured."}, "notes": ["Local fields would lower the index and the absorption most for light polarised perpendicular to its layers. In our tests on four layered semiconductors, that index less the one within the layers was 0.2 to 0.6 too high, so a large birefringence may be half the real one, and a small one many times too small or of the wrong sign. If p, d or f levels of Pb form a band edge, spin–orbit coupling mixes them, which can brighten a weak or forbidden transition, though not one that parity forbids, and can shrink the spread between polarisations.", "The onsets share the error of HSE06's gap. In our tests on 56 compounds of Tl, Pb or Bi, HSE06 without spin–orbit coupling missed the measured gap by 0.5 eV on average, and was usually too wide.", "Coordinates of k are in the reciprocal axes of the conventional cell.", "The remaining notes are on the crystal's structure and ground state.", "The gap in r²SCAN+rVV10 is typically 20 to 30% too narrow, by our tests.", "With spin–orbit coupling a gap in r²SCAN+rVV10 is usually too narrow, so it needn't be nearer the real one than the gap without."], "caution": "Some of these results are doubtful; see the notes after them.", "values": {"refractive_index_at_long_wavelengths": 1.66, "electronic_permittivity": 2.75, "refractive_index_at_589_nm": 1.68, "refractive_index_at_589_nm_by_polarisation": {"at 42° from b": 1.67, "at 50° from c": 1.67, "at 41° from c": 1.71}, "birefringence_at_long_wavelengths": 0.038, "birefringence_at_589_nm": 0.04, "abbe_number": 46, "onset_of_direct_absorption_at_1_per_μm_eV": 5.77, "onset_above_band_gap_eV": 0.2, "onset_of_direct_absorption_at_10_per_μm_eV": 5.93, "direct_absorption_at_589_nm_per_μm": 0, "efficiency_of_an_ideal_solar_cell_0.5_μm_thick_by_direct_absorption_percent": 0.0}, "structure": {"cell": {"a": 4.59, "b": 7.12, "c": 17.781, "alpha": 91.51, "beta": 95.51, "gamma": 90.38}, "sites": [["Pb", "2i", 0.2229, 0.2568, 0.0411], ["H", "2i", 0.0365, 0.7001, 0.4895], ["H", "2i", 0.0747, 0.1305, 0.3128], ["H", "2i", 0.1436, 0.13, 0.458], ["H", "2i", 0.1422, 0.8556, 0.2275], ["H", "2i", 0.2017, 0.3621, 0.3155], ["H", "2i", 0.2127, 0.5406, 0.6092], ["H", "2i", 0.1772, 0.863, 0.3721], ["H", "2i", 0.2631, 0.3662, 0.4616], ["H", "2i", 0.2683, 0.5365, 0.7553], ["H", "2i", 0.2633, 0.6212, 0.2295], ["H", "2i", 0.2662, 0.2658, 0.6966], ["H", "2i", 0.3354, 0.7743, 0.6114], ["H", "2i", 0.3214, 0.6346, 0.3769], ["H", "2i", 0.3278, 0.3011, 0.8445], ["H", "2i", 0.4102, 0.7617, 0.7552], ["H", "2i", 0.3996, 0.0363, 0.6993], ["H", "2i", 0.4185, 0.0584, 0.8413], ["H", "2i", 0.4818, 0.1757, 0.5761], ["C", "2i", 0.0024, 0.2766, 0.3155], ["C", "2i", 0.0687, 0.2755, 0.4587], ["C", "2i", 0.0786, 0.7268, 0.8281], ["C", "2i", 0.1381, 0.6866, 0.6114], ["C", "2i", 0.2034, 0.6842, 0.7544], ["C", "2i", 0.2829, 0.7668, 0.0883], ["C", "2i", 0.3378, 0.7678, 0.2295], ["C", "2i", 0.3797, 0.7829, 0.3727], ["C", "2i", 0.4679, 0.1838, 0.6982], ["C", "2i", 0.4925, 0.7989, 0.1582], ["O", "2i", 0.1741, 0.6056, 0.0742], ["O", "2i", 0.1779, 0.2098, 0.1728], ["O", "2i", 0.215, 0.9027, 0.0452], ["O", "2i", 0.2282, 0.6958, 0.8904]], "relaxed_in": "r²SCAN+rVV10", "starting_structure": "a measured one from the Crystallography Open Database"}, "ground_state": {"method": "r²SCAN+rVV10", "program": "dft", "energy_above_hull_meV_per_atom": 60, "magnetic_order": "none"}, "notes_on_the_results": {"notes": ["Every transition is moved up by 0.99 eV, which makes the least direct gap 5.74 eV, as in HSE06. The band gap in HSE06 is 5.56 eV, and without phonons nothing is absorbed between the two.", "The transition across r²SCAN+rVV10's least direct gap, at the zone-boundary point k = (0, 0.5, −0.5), is forbidden or nearly so: its Kane energy 2|p|²/m is under 0.01 eV. The first transition at that point whose mean Kane energy is 1 eV or more lies 0.49 eV higher.", "Some polarisation reaches 1 per μm at 5.74 eV, and at 5.93 eV all of them do, a spread of 0.18 eV. The first polarisation lies at 38° from c and the last nearly perpendicular to the bc plane, 74° apart.", "Up to 13 eV, the mean ε₂, smoothed, has a peak of 2.4 at 7.7 eV.", "Spin–orbit coupling, which is left out, narrows the least direct gap by 0.43 eV, and may move the onsets by as much.", "The remaining notes are on the crystal's structure and ground state.", "Its volume ends 5% smaller than in the measured structure from which it began. The calculation leaves out thermal and zero-point expansion."]}, "run_times": {"this_property": ["HSE06 single point with band energies (66 atoms, 12 k-points, bands at 7 k-points): 48 s on 16 vCPUs (AMD EPYC).", "r²SCAN+rVV10 single point with independent-particle optics, 2 runs (66 atoms, 30 k-points): 38 s (1 k-point for the optics, 103 empty bands) and 8.0 min (148 empty bands) on 16 vCPUs (AMD EPYC).", "Together these used 2.5 vCPU-hours."]}}